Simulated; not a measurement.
{"formula": "Sr3Ag2Al7", "space_group": "R-3m", "property": "surface energy and work function", "of": {"face": "(0 1 -1 2)", "termination": "AgAl2, with Sr at 0.24 Å beneath it as cut"}, "method": {"name": "r²SCAN on a slab", "program": "dft", "known_error": "In our r²SCAN tests, work functions were 0.2 eV too low on average and up to 0.7 (37 faces of 16 crystals), and five elements' mean surface energies within 21% of measurement; compounds' are untested."}, "notes": ["The surface stress is rough: in our test on one face of a metal, it went from 0.8 to 1.9 N/m with the mesh and the thickness.", "The cut breaks 21.5 Sr–Al (3.36 to 3.62 Å), 7.2 Ag–Al (2.79 Å), 7.2 Al–Al (2.84 Å), 3.6 Ag–Ag (3.33 Å), 3.6 Sr–Ag (3.33 Å) and 3.6 Sr–Sr (3.57 Å) bonds per nm², for the two new faces together.", "The slab is bare and stoichiometric. A learned potential (PET-OMat) chose its cut and starting positions, from which r²SCAN relaxed it. A reconstruction may have been missed, and no other thickness was tried."], "values": {"surface_energy_J_per_m2": 0.85, "work_function_eV": 3.21, "tensile_surface_stress_averaged_over_directions_N_per_m": 0.9, "outer_atoms_move_out_from_slab_middle_A": {"Ag": -0.17, "Al": -0.2}}, "structure": {"cell": {"a": 5.764, "c": 27.346}, "sites": [["Sr", "3a", 0, 0, 0], ["Sr", "6c", 0, 0, 0.1433], ["Ag", "6c", 0, 0, 0.3359], ["Al", "3b", 0, 0, 0.5], ["Al", "18h", 0.164, 0.836, 0.2533]], "relaxed_in": "r²SCAN", "starting_structure": "a calculated one from the Alexandria database", "slab": {"atoms": 36, "thickness_A": 14.1, "surface_cell": {"a": 5.76, "b": 9.7, "gamma": 90.0}}}, "ground_state": {"method": "r²SCAN", "program": "dft", "energy_above_hull_meV_per_atom": 9, "magnetic_order": "none"}, "run_times": {"this_property": ["The learned potential PET-OMat, first guess at the structure, which DFT may not use (12 atoms): 10 s on 4 vCPUs (AMD EPYC).", "The learned potential PET-OMat, screening and relaxations of candidate slabs, 3 runs (at most 112 atoms): from 55 s (1 face) to 4.5 min (12 faces) on 16 vCPUs (AMD EPYC), summing to 6.6 min.", "r²SCAN relaxation in a fixed cell, 5 runs (cell with vacuum): from 18 s (24 atoms, 49 k-points, 4 steps) to 3.3 min (72 atoms, 16 k-points, 5 steps) on 16 vCPUs, summing to 7.0 min.", "r²SCAN single point, 10 runs: from 9 s (12 atoms, 800 k-points) to 2.5 min (72 atoms, 30 k-points, cell with vacuum) on 16 vCPUs, summing to 10 min.", "Together these used 6.5 vCPU-hours.", "These runs were for 5 cuts of its faces together."]}}